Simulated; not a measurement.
{"series": "the step Si–H–Si → Si–Si + H on a nearby anion, in a cell of charge +1, at the O vacancy of amorphous SiO₂ in a stack of orthorhombic HfO₂(100) on amorphous SiO₂, by its depth at interface 1, orthorhombic HfO₂(100) under amorphous SiO₂", "what_changes": "its depth, and with it the local bonds and strain, which differ from site to site", "about": "These values are gathered from the members' own records, and the series may have further members that aren't given here. A pair of members is compared in the methods that have both. The methods disagree on it if two put it in opposite orders, each by more than any stated margin, and it's otherwise too close to tell if one is within that margin. Signs are counted likewise. A percentage is null where the mean size is within the margin. Agreement between methods doesn't show that they're right.", "quantities": [{"quantity": "the barrier from the start, in eV", "methods_and_checks": ["Plane-wave PAW DFT, with waves that fade out about a cutoff of 510 eV and end at 561, the one k-point (¼, ¼, ¼) and 0.01 eV of Gaussian smearing. A learned potential proposed each route, and r²SCAN and HSE06 each relaxed its ends and its elastic band, unless a member's note says otherwise. The other hybrids are single points on HSE06's path, and the other functionals on r²SCAN's. Each member has its own lowest route, so the partner atoms can differ, as well as what the series changes. A route has a start and an end. Each is this route's own local minimum, with the reactants or the products side by side, and their lowest form can lie well under it. Against 10 measured activation energies of H₂'s reaction with dangling bonds and of the H's loss, with zero-point terms, HSE06 was 0.35 eV off on average (16% of their size). That missed our marks, but beat predicting no change between like cases. The others' mean misses were: HISS 0.36 eV (17%), r²SCAN 0.39 eV (18%). At the Si and Ge of a channel, its barriers counted from H₂ in the gas were on average 0.33 eV too low (21%), and its energies to free an H atom 0.48 eV too high (18%). Some of the measured barriers count from H₂ dissolved in the oxide, which could move that first error by 0.1 eV (6%) either way. Those are all in Si, SiGe, SiC or SiO₂, and no other material's, passivant's or step's energy was checked."], "members": [{"member": "at a depth of 1.9 Å (O254, which was bonded to four O)", "HSE06": 1.61, "HISS": 1.86, "r²SCAN": 1.5}, {"member": "at a depth of 5.0 Å (O149, which was bonded to four O)", "note": "In r²SCAN an atom over 5 Å away moves by over 0.4 Å between the ends, so the energies may include a change in the stack itself. The two paths differ in whether O211–H262 changes, so some of the functionals' spread may come from that. HSE06's end relaxed to another structure than r²SCAN's, with an atom over 0.7 Å away, so their reaction energies and the barriers from there can't be compared.", "HSE06": 1.47, "HISS": 1.66, "r²SCAN": 1.53}], "agreement": {"margin": 0.05, "all methods": {"on_each_member's_sign": {"agree": 2, "disagree": 0}, "on_each_pair's_order": {"agree": 0, "disagree": 0, "too_close_to_tell": 1}}, "HISS against HSE06": {"on_each_member's_sign": {"agree": 2, "disagree": 0}, "on_each_pair's_order": {"agree": 1, "disagree": 0}, "mean_difference": 0.22, "mean_absolute_difference_as_percent_of_the_mean_size": 14.3, "mean_absolute_difference_in_changes_between_members_as_percent_of_their_mean_size": 42.9}, "r²SCAN against HSE06": {"on_each_member's_sign": {"agree": 2, "disagree": 0}, "on_each_pair's_order": {"agree": 0, "disagree": 0, "too_close_to_tell": 1}, "mean_difference": -0.025, "mean_absolute_difference_as_percent_of_the_mean_size": 5.5, "mean_absolute_difference_in_changes_between_members_as_percent_of_their_mean_size": 121.4}}}, {"quantity": "the reverse barrier, in eV", "methods_and_checks": ["Plane-wave PAW DFT, with waves that fade out about a cutoff of 510 eV and end at 561, the one k-point (¼, ¼, ¼) and 0.01 eV of Gaussian smearing. A learned potential proposed each route, and r²SCAN and HSE06 each relaxed its ends and its elastic band, unless a member's note says otherwise. The other hybrids are single points on HSE06's path, and the other functionals on r²SCAN's. Each member has its own lowest route, so the partner atoms can differ, as well as what the series changes. A route has a start and an end. Each is this route's own local minimum, with the reactants or the products side by side, and their lowest form can lie well under it. Against 10 measured activation energies of H₂'s reaction with dangling bonds and of the H's loss, with zero-point terms, HSE06 was 0.35 eV off on average (16% of their size). That missed our marks, but beat predicting no change between like cases. The others' mean misses were: HISS 0.36 eV (17%), r²SCAN 0.39 eV (18%). At the Si and Ge of a channel, its barriers counted from H₂ in the gas were on average 0.33 eV too low (21%), and its energies to free an H atom 0.48 eV too high (18%). Some of the measured barriers count from H₂ dissolved in the oxide, which could move that first error by 0.1 eV (6%) either way. Those are all in Si, SiGe, SiC or SiO₂, and no other material's, passivant's or step's energy was checked."], "members": [{"member": "at a depth of 1.9 Å (O254, which was bonded to four O)", "HSE06": 3.54, "HISS": 3.82, "r²SCAN": 3.32}, {"member": "at a depth of 5.0 Å (O149, which was bonded to four O)", "note": "The two functionals' paths differ, so only the values on HSE06's are given here. In r²SCAN an atom over 5 Å away moves by over 0.4 Å between the ends, so the energies may include a change in the stack itself. The two paths differ in whether O211–H262 changes, so some of the functionals' spread may come from that. HSE06's end relaxed to another structure than r²SCAN's, with an atom over 0.7 Å away, so their reaction energies and the barriers from there can't be compared.", "HSE06": 0.55, "HISS": 0.61}], "agreement": {"margin": 0.05, "all methods": {"on_each_member's_sign": {"agree": 2, "disagree": 0}, "on_each_pair's_order": {"agree": 1, "disagree": 0}}, "HISS against HSE06": {"on_each_member's_sign": {"agree": 2, "disagree": 0}, "on_each_pair's_order": {"agree": 1, "disagree": 0}, "mean_difference": 0.17, "mean_absolute_difference_as_percent_of_the_mean_size": 8.3, "mean_absolute_difference_in_changes_between_members_as_percent_of_their_mean_size": 7.4}}}, {"quantity": "the reaction energy, in eV", "methods_and_checks": ["Plane-wave PAW DFT, with waves that fade out about a cutoff of 510 eV and end at 561, the one k-point (¼, ¼, ¼) and 0.01 eV of Gaussian smearing. A learned potential proposed each route, and r²SCAN and HSE06 each relaxed its ends and its elastic band, unless a member's note says otherwise. The other hybrids are single points on HSE06's path, and the other functionals on r²SCAN's. Each member has its own lowest route, so the partner atoms can differ, as well as what the series changes. A route has a start and an end. Each is this route's own local minimum, with the reactants or the products side by side, and their lowest form can lie well under it. Against 10 measured activation energies of H₂'s reaction with dangling bonds and of the H's loss, with zero-point terms, HSE06 was 0.35 eV off on average (16% of their size). That missed our marks, but beat predicting no change between like cases. The others' mean misses were: HISS 0.36 eV (17%), r²SCAN 0.39 eV (18%). At the Si and Ge of a channel, its barriers counted from H₂ in the gas were on average 0.33 eV too low (21%), and its energies to free an H atom 0.48 eV too high (18%). Some of the measured barriers count from H₂ dissolved in the oxide, which could move that first error by 0.1 eV (6%) either way. Those are all in Si, SiGe, SiC or SiO₂, and no other material's, passivant's or step's energy was checked."], "members": [{"member": "at a depth of 1.9 Å (O254, which was bonded to four O)", "HSE06": -1.94, "HISS": -1.96, "r²SCAN": -1.81}, {"member": "at a depth of 5.0 Å (O149, which was bonded to four O)", "note": "The two functionals' paths differ, so only the values on HSE06's are given here. In r²SCAN an atom over 5 Å away moves by over 0.4 Å between the ends, so the energies may include a change in the stack itself. The two paths differ in whether O211–H262 changes, so some of the functionals' spread may come from that. HSE06's end relaxed to another structure than r²SCAN's, with an atom over 0.7 Å away, so their reaction energies and the barriers from there can't be compared.", "HSE06": 0.92, "HISS": 1.05}], "agreement": {"margin": 0.05, "all methods": {"on_each_member's_sign": {"agree": 2, "disagree": 0}, "on_each_pair's_order": {"agree": 1, "disagree": 0}}, "HISS against HSE06": {"on_each_member's_sign": {"agree": 2, "disagree": 0}, "on_each_pair's_order": {"agree": 1, "disagree": 0}, "mean_difference": 0.055, "mean_absolute_difference_as_percent_of_the_mean_size": 5.2, "mean_absolute_difference_in_changes_between_members_as_percent_of_their_mean_size": 5.2}}}]}